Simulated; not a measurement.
{"formula": "BaNd2Ti3O10", "space_group": "P2_1/m", "property": "the electronic and static permittivities, Born charges and optical vibrations at Γ", "method": {"name": "the dielectric response, starting from the crystal as relaxed in PBE+D3", "program": "our DFT code", "run_in": "PBE+D3", "as_run": ["Our DFT code calculated the response to a field and the vibrations at Γ by perturbation theory in PBE+D3, for the relaxed crystal."], "by_quantity": ["birefringence: PBE+D3, of the electrons alone, at long wavelengths; in size", "refractive index: PBE+D3, of the electrons alone, at long wavelengths"], "in_general": "Perturbation theory gives the electronic permittivity and, except in most magnets, the Born charges. Where it can't take the ground state's functional, another stands in. Harmonic vibrations give the ions' part. Against measurements, r²SCAN's electronic permittivity was typically 5% off (HSE06's 2%), at worst 31% high or 66% low, and the top frequency 3%. Across 120 crystals, r²SCAN's static permittivity was typically 4% off below 20, and 21% above. Our DFT code gives the electrons' response and force constants. A repeat uses VASP. Our own scripts take slopes where runs give only forces or Berry phases, impose symmetry and sum rules, find the modes, and apply Gonze and Lee's formulas.", "caveats": ["Our PAW files hold the 4f electrons of Nd in the core, as those of a trivalent ion, so its 4f moments and levels are left out unless a method treats that shell by name."]}, "notes": ["Our DFT code calculated the response to a field and the vibrations at Γ by perturbation theory in PBE+D3, for the relaxed crystal."], "caution": "Some of these results are doubtful; see the notes after them.", "structure": {"cell": {"a": 7.723, "b": 7.618, "c": 14.345, "beta": 97.64}, "sites": [["Ba", "2e", 0.1287, 0.25, 0.5072], ["Ba", "2e", 0.6327, 0.25, 0.5281], ["Nd", "2e", 0.2147, 0.25, 0.8522], ["Nd", "2e", 0.2913, 0.25, 0.1623], ["Nd", "2e", 0.7056, 0.25, 0.8445], ["Nd", "2e", 0.7845, 0.25, 0.1411], ["Ti", "2a", 0, 0, 0], ["Ti", "2b", 0.5, 0, 0], ["Ti", "4f", 0.0692, 0.5023, 0.2924], ["Ti", "4f", 0.422, 0.4995, 0.7045], ["O", "2e", 0.0918, 0.25, 0.2946], ["O", "2e", 0.4222, 0.25, 0.7464], ["O", "2e", 0.5571, 0.25, 0.2862], ["O", "2e", 0.5585, 0.25, 0.9862], ["O", "2e", 0.9353, 0.25, 0.9789], ["O", "2e", 0.9492, 0.25, 0.7549], ["O", "4f", 0.0443, 0.0457, 0.1329], ["O", "4f", 0.0904, 0.5488, 0.4134], ["O", "4f", 0.1861, 0.513, 0.7442], ["O", "4f", 0.2469, 0.0548, 0.988], ["O", "4f", 0.3184, 0.518, 0.2706], ["O", "4f", 0.3849, 0.0353, 0.5819], ["O", "4f", 0.481, 0.531, 0.8667]], "relaxed_in": "PBE+D3", "starting_structure": "a calculated one from the Materials Project"}, "values": {"electronic_permittivity": 5.38, "static_permittivity": null, "refractive_index": 2.319, "birefringence": 0.116, "lowest_optical_vibration_at_Γ_in_cm⁻¹": -78, "highest_vibration_at_Γ_without_the_longitudinal_shift_in_cm⁻¹": 854, "highest_vibration_at_Γ_with_the_longitudinal_shift_in_cm⁻¹": 855}, "notes_on_the_results": {"notes": ["Electronic permittivity ε∞, with the ions held: 5.61 along b, and from 5.07 to 5.46 in the plane of a and c, with a mean of 5.38. Well below the gap and above the vibrations, the mean gives a refractive index of 2.319, and the birefringence is 0.116.", "Born charges in e, as means over directions, with their range over an element's sites: Ba +3.02 to +3.06, Nd +3.91 to +4.00, Ti +5.47 to +6.00, O −2.99 to −2.47.", "The static permittivity is too unsure to count as a result. A vibration at Γ is imaginary, at 78i cm⁻¹, so in PBE+D3 the crystal would distort, unless zero-point motion or heat holds it. The ions' response holds only at a minimum. Moving the atoms along the vibration at 78i cm⁻¹ would lower the space group to P-1. From the electrons and the real vibrations alone, the static permittivity would be 341 along b, and from 28.2 to 105 in the plane of a and c, with a mean of 158.", "Optical vibrations at Γ, without the longitudinal shift, run from 78i to 854 cm⁻¹, and number 189. Other imaginary ones lie at 19i cm⁻¹. The lowest one's kinetic energy is 64% O and 35% Nd, and the highest one's 75% O and 25% Ti. With the field that a long polar wave brings, the highest frequency in any direction is 855 cm⁻¹.", "By site, the lowest vibration's kinetic energy is 25% O10, 15% O13, 14% Nd1, 13% O7 and 11% Nd3."], "on_the_method": {"caveats": ["The static permittivity is too unsure to count as a result. A vibration at Γ is imaginary, at 78i cm⁻¹, so in PBE+D3 the crystal would distort, unless zero-point motion or heat holds it.", "Other imaginary ones lie at 19i cm⁻¹."]}}, "run_times": {"this_calculation": ["Our DFT code, PBE+D3 DFPT Γ-point phonons, permittivity and Born charges with their ground state (64 atoms, 24 k-points, 192-point k-mesh for the field's response in a reduced basis): 48 min on 32 vCPUs (AMD EPYC)."]}}